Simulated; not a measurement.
{"material": "amorphous Hf₆₅Lu₁₅Al₁₂Ta₈ oxide", "family": "amorphous high-κ oxides", "design": {"base": "Hf", "second": "Al", "second_percent": 12, "third": "Ta", "third_percent": 8, "fourth": "Lu", "fourth_percent": 15, "nitrogen": 0}, "nominal_atomic_percent": {"Al": 4.13, "Hf": 22.38, "Lu": 5.16, "O": 65.58, "Ta": 2.75}, "method": "One cell of this glass, which learned potentials quenched from the melt and DFT then relaxed. One cell's values scatter about the glass's. Springs kept the hot anions from pairing. So fast a quench leaves more disorder than a real glass has, and the composition may really crystallise or unmix. VASP then calculated the cells in r²SCAN+rVV10 at one k-point, without spin. A cell counts as relaxed if no force is over 0.15 eV/Å. A learned potential proposes how the ions follow a strain or a field, and directions in which it slides are pinned. That can leave one cell's modulus a fifth too high. The moduli are Voigt's averages, an upper bound. Neighbours are counted within 1.32 times the cation's usual distance to its three nearest anions, and their means are over the cations. The mean bond length averages each kind of bond's median. The formation energy is from the elements' crystals and molecules, whose runs had their own cutoff and k-meshes, with no correction. The electrons' responses are plain r²SCAN's. The spectrum is of independent electrons on a finer mesh, with the empty bands raised by HSE06's shift. Tauc's line is fitted where α is 30,000 to 200,000 per cm, and no gap is given where it ends well below the cells' lowest transitions. The index is at 633 nm, from ε∞ in a finite field, with that spectrum's dispersion.", "check_against_measurements": {"summary": "Against measurements on dense films and bulk glasses of oxides and oxynitrides, this method's mean error, and its root-mean-square error in a change, were: density 1% low and 5% (45 cases); Young's modulus 18% low and 21% (29 cases); index 1% high and 3% (34 cases); dielectric constant κ 3% low and 37% (76 cases); Tauc gap 13% low and 23% (31 cases, and 1 with no value). Over amorphous materials of all sorts, they were 1% high and 2% for 50 bond lengths, and 1% high and 13% for 53 coordination numbers. No formation energy or thermal conductivity was compared.", "properties": {"density": {"bar": "met", "least_change_taken_as_resolved": "12%"}, "Young's modulus": {"bar": "missed, with an error in a change of 21% (23% among films), against a bar of 11% and 64% for predicting no change", "least_change_taken_as_resolved": "26%"}, "refractive index": {"bar": "missed, with an error in a change of 4.1% among films, against a bar of 3.5% and 19% for predicting no change", "least_change_taken_as_resolved": "7%"}, "dielectric constant κ": {"bar": "missed, with an error in a change of 37% (45% among films), against a bar of 15% and 90% for predicting no change", "least_change_taken_as_resolved": "57%"}, "Tauc gap": {"bar": "missed, with an error in a change of 23%, against a bar of 9% and 39% for predicting no change", "least_change_taken_as_resolved": "26%"}, "mean bond length": {"bar": "missed, with an error in a change of 2.7% among films, against a bar of 2% and 22% for predicting no change", "least_change_taken_as_resolved": "4%"}, "mean coordination number": {"bar": "missed, with an error in a change of 13% (15% among films), against a bar of 10% and 69% for predicting no change", "least_change_taken_as_resolved": "17%"}}}, "atoms_in_the_cell": {"Al": 4, "Hf": 22, "Lu": 5, "O": 65, "Ta": 3}, "density_g_per_cm3": 8.577, "youngs_modulus_gpa": 148.724, "mean_coordination": 5.971, "mean_bond_length_angstrom": 2.083, "formation_energy_ev_per_atom": -3.625, "bulk_modulus_gpa": 129.877, "shear_modulus_gpa": 56.802, "failures": [], "structure_from_the_learned_potential": {"cubic_cell_side_angstrom": 10.815, "positions_angstrom": {"Al": [[5.806, 7.568, 3.409], [8.597, 6.823, 4.354], [9.207, 4.415, 3.47], [9.725, 4.531, 6.568]], "Hf": [[5.924, 10.607, 1.515], [7.615, 4.858, 8.608], [1.143, 3.297, 3.797], [0.291, 8.699, 2.912], [3.28, 8.347, 5.232], [9.27, 1.387, 3.153], [2.316, 9.619, 0.006], [6.06, 2.79, 3.166], [2.478, 6.079, 2.934], [7.987, 1.484, 6.608], [1.892, 5.704, 6.509], [4.272, 2.73, 10.628], [6.904, 7.978, 9.781], [2.125, 0.323, 5.696], [9.661, 9.648, 5.698], [9.258, 9.716, 0.455], [10.132, 7.618, 8.164], [9.755, 6.052, 0.934], [4.932, 3.031, 6.279], [0.355, 0.414, 8.729], [2.744, 0.657, 2.568], [6.759, 8.33, 6.645]], "Lu": [[5.6, 10.778, 4.631], [1.936, 3.174, 8.356], [4.358, 0.029, 8.113], [0.959, 3.064, 0.732], [4.597, 5.75, 8.184]], "O": [[0.552, 2.156, 9.649], [7.998, 6.11, 10.412], [10.075, 3.069, 4.402], [3.358, 10.191, 4.151], [1.632, 9.878, 1.948], [2.187, 4.11, 2.32], [2.376, 1.823, 4.29], [10.373, 4.319, 2.115], [4.208, 1.056, 6.217], [3.458, 5.996, 1.059], [9.216, 5.345, 5.086], [4.775, 1.183, 2.829], [1.036, 6.781, 1.673], [8.752, 7.992, 6.615], [4.957, 3.784, 4.468], [10.608, 9.649, 7.465], [1.738, 5.096, 4.592], [9.047, 0.92, 8.413], [1.284, 1.379, 7.159], [2.439, 10.671, 9.175], [8.002, 3.222, 2.975], [0.188, 7.121, 9.906], [3.366, 4.119, 6.919], [0.512, 1.744, 2.459], [6.55, 1.95, 5.25], [6.941, 7.24, 4.742], [0.646, 10.082, 4.728], [0.244, 10.086, 10.431], [2.847, 1.736, 0.872], [2.674, 4.015, 10.369], [9.745, 8.037, 1.427], [2.32, 5.704, 8.617], [7.507, 10.186, 6.077], [5.185, 8.94, 5.609], [9.252, 0.777, 5.08], [1.694, 7.69, 4.042], [8.801, 8.671, 9.454], [2.875, 9.64, 6.756], [9.3, 5.69, 7.903], [4.033, 10.176, 0.962], [3.643, 6.808, 6.51], [5.922, 9.28, 3.019], [0.677, 7.178, 6.786], [5.967, 9.206, 8.406], [0.585, 4.178, 6.913], [0.27, 4.891, 10.623], [7.211, 0.859, 2.826], [9.616, 8.238, 4.236], [5.45, 4.469, 9.897], [8.021, 3.325, 9.885], [9.733, 10.349, 2.417], [6.19, 6.589, 1.979], [2.633, 7.824, 10.239], [4.137, 7.084, 3.691], [7.11, 9.372, 0.446], [3.921, 2.118, 8.785], [5.294, 3.778, 1.518], [8.519, 3.373, 7.111], [5.956, 1.33, 10.752], [8.71, 6.02, 2.758], [8.658, 0.859, 0.321], [6.681, 6.72, 8.019], [5.186, 6.963, 10.152], [6.046, 4.305, 7.367], [6.525, 1.351, 8.056]], "Ta": [[5.259, 5.628, 0.72], [1.812, 6.086, 10.408], [7.651, 1.565, 9.713]]}}, "structure_relaxed_by_dft": {"cubic_cell_side_angstrom": 10.792, "positions_angstrom": {"Al": [[5.798, 7.562, 3.412], [8.585, 6.8, 4.359], [9.182, 4.39, 3.476], [9.669, 4.552, 6.607]], "Hf": [[5.9, 10.585, 1.507], [7.53, 4.82, 8.601], [1.106, 3.326, 3.784], [0.299, 8.686, 2.922], [3.263, 8.349, 5.202], [9.243, 1.369, 3.143], [2.308, 9.589, 0.006], [6.058, 2.783, 3.13], [2.511, 6.046, 2.918], [7.981, 1.487, 6.581], [1.85, 5.718, 6.483], [4.301, 2.736, 10.589], [6.862, 7.973, 9.77], [2.13, 0.353, 5.674], [9.642, 9.61, 5.703], [9.233, 9.672, 0.469], [10.097, 7.595, 8.178], [9.747, 6.03, 0.938], [4.899, 3.064, 6.204], [0.389, 0.404, 8.711], [2.713, 0.678, 2.564], [6.742, 8.31, 6.632]], "Lu": [[5.605, 10.77, 4.621], [1.931, 3.2, 8.341], [4.37, 0.057, 8.081], [0.997, 3.025, 0.749], [4.553, 5.757, 8.141]], "O": [[0.556, 2.138, 9.642], [7.886, 6.086, 10.444], [10.014, 3.017, 4.395], [3.346, 10.19, 4.128], [1.633, 9.853, 1.942], [2.239, 4.081, 2.32], [2.363, 1.854, 4.279], [10.431, 4.3, 2.197], [4.209, 1.078, 6.164], [3.519, 5.971, 1.067], [9.19, 5.317, 5.091], [4.763, 1.188, 2.809], [1.066, 6.713, 1.638], [8.727, 7.957, 6.61], [4.945, 3.816, 4.395], [10.566, 9.626, 7.479], [1.729, 5.096, 4.57], [9.049, 0.929, 8.379], [1.296, 1.392, 7.147], [2.443, 10.649, 9.157], [7.997, 3.215, 2.901], [0.139, 7.06, 9.929], [3.332, 4.132, 6.864], [0.547, 1.699, 2.459], [6.546, 1.986, 5.228], [6.928, 7.214, 4.739], [0.654, 10.054, 4.728], [0.243, 10.041, 10.403], [2.879, 1.71, 0.84], [2.69, 4.025, 10.353], [9.764, 8.007, 1.432], [2.267, 5.685, 8.589], [7.486, 10.168, 6.076], [5.173, 8.912, 5.584], [9.231, 0.748, 5.07], [1.7, 7.66, 4.017], [8.765, 8.638, 9.444], [2.877, 9.644, 6.735], [9.236, 5.69, 7.941], [4.037, 10.115, 0.937], [3.591, 6.817, 6.494], [5.904, 9.266, 3.011], [0.629, 7.189, 6.752], [5.956, 9.206, 8.394], [0.552, 4.184, 6.896], [0.261, 4.838, 10.625], [7.189, 0.853, 2.841], [9.596, 8.215, 4.232], [5.483, 4.465, 9.825], [8.004, 3.3, 9.877], [9.716, 10.313, 2.42], [6.208, 6.615, 1.979], [2.587, 7.785, 10.213], [4.14, 7.063, 3.698], [7.104, 9.336, 0.47], [3.918, 2.144, 8.747], [5.327, 3.768, 1.466], [8.467, 3.381, 7.118], [5.929, 1.308, 10.706], [8.715, 5.999, 2.758], [8.632, 0.842, 0.347], [6.642, 6.711, 8.0], [5.135, 6.961, 10.107], [6.008, 4.314, 7.294], [6.52, 1.322, 8.031]], "Ta": [[5.331, 5.633, 0.697], [1.811, 6.035, 10.426], [7.654, 1.535, 9.682]]}}, "run_times": ["melt and quench on the learned potential PET-MAD-S 1.6 (with VASP's single points, to correct its pressure), 6 runs (99 to 101 atoms): 9,806 to 13,477 s each on 4 vCPUs (AMD EPYC).", "r²SCAN+rVV10 relaxation in VASP, 6 runs (99 to 101 atoms): 978 to 4,773 s each on 16 vCPUs (AMD EPYC, Intel Xeon).", "r²SCAN response to a field in VASP, 4 runs (99 to 101 atoms): 2,357 to 3,168 s each on 16 vCPUs (AMD EPYC).", "r²SCAN+rVV10 force constants in VASP, 4 runs (99 to 101 atoms): 610 to 1,443 s each on 16 vCPUs (AMD EPYC).", "r²SCAN+rVV10 elastic constants in VASP, 6 runs (99 to 101 atoms): 1,210 to 2,016 s each on 16 vCPUs (AMD EPYC, Intel Xeon).", "HSE06 levels in VASP, 4 runs (99 to 101 atoms): 307 to 602 s each on 16 vCPUs (AMD EPYC).", "r²SCAN optical spectrum in VASP, 4 runs (99 to 101 atoms): 913 to 1,335 s each on 16 vCPUs (AMD EPYC)."]}